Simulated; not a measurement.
{"formula": "Np(PO4)F2", "space_group": "Pmmn", "property": "a calculation that gave no result", "of": {"calculation": "an absorption spectrum", "settings": {"gap": "HSE06", "wavelength": 589, "thickness": 500}}, "method": {"name": "an absorption spectrum, for the crystal as relaxed in r²SCAN+rVV10", "program": "dft"}, "notes": ["The remaining notes are on the crystal's structure and ground state.", "A partly filled 5f shell has several states in r²SCAN, and a calculation can end in one that is up to 0.1 eV per atom above the lowest, with another gap and another ranking of the magnetic orders.", "The ground state's moments on neptunium are the spins alone, without the orbital moments that spin–orbit coupling brings. The real moments on neptunium, and their order, may be quite different, or they may vanish.", "With moments on an open 5f shell, the gap in r²SCAN+rVV10 was typically one to two thirds of HSE06's in our tests, both without spin–orbit coupling, which may narrow them.", "r²SCAN+rVV10 can choose the wrong magnetic order, or give one to a crystal that really has none."], "caution": "The crystal's structure or ground state is in some doubt; see the notes after the results.", "structure": {"origin_choice": 2, "cell": {"a": 5.522, "b": 6.891, "c": 7.066}, "sites": [["Np", "2a", 0.25, 0.25, 0.2455], ["P", "2b", 0.25, 0.75, 0.0955], ["O", "4e", 0.25, 0.5679, 0.2163], ["O", "4f", 0.5232, 0.25, 0.0336], ["F", "4f", -0.0007, 0.25, 0.4508]], "relaxed_in": "r²SCAN+rVV10", "starting_structure": "a calculated one from the Alexandria database"}, "ground_state": {"method": "r²SCAN+rVV10", "program": "dft", "energy_above_hull_meV_per_atom": 78, "magnetic_order": "ferromagnetic", "kind_of_order_is_decided_in_this_method": false}, "notes_on_the_results": {"notes": ["The electrons settled in another state when the spectrum was calculated.", "The remaining notes are on the crystal's structure and ground state.", "The magnetic order is undecided, since the lowest states are too close to rank with confidence."]}, "run_times": {"this_calculation": ["r²SCAN+rVV10 single point with independent-particle optics (16 atoms, 192 k-points, 79 empty bands, k·p interpolation between the k-points, spin-polarised): 5.4 min on 16 vCPUs (Intel Xeon)."]}}